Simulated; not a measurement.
{"formula": "Sc8OSe4S3", "space_group": "R-3m", "property": "plasma frequency and Fermi velocity", "method": {"name": "r²SCAN", "program": "The DFT code and BoltzTraP2 26.3.1", "known_error": "In our tests on 28 metals, its plasma frequencies missed the measured ones by 13% in the median and were mostly too high, most of all in the magnets Fe and FeSn, at 1.7 and 2.6 times the measured."}, "notes": ["BoltzTraP2 interpolated the bands from 1469 irreducible k-points. The sums over the Fermi surface are at 300 K, without spin–orbit coupling. The plasma frequency is Drude's, unscreened. All electrons are taken to have one mean free path λ, which isn't calculated. Correlations that make electrons heavier are left out."], "values": {"plasma_frequency_eV": 2.33, "rms_fermi_velocity_1e5_m_per_s": 3.26, "resistivity_times_mean_free_path_1e-16_ohm_m2": 31.7, "lowest_plasma_frequency_eV": 1.39, "highest_plasma_frequency_eV": 2.67, "resistivity_times_mean_free_path_along_best_axis_1e-16_ohm_m2": 24.5, "resistivity_times_mean_free_path_along_worst_axis_1e-16_ohm_m2": 77.7}, "structure": {"cell": {"a": 7.388, "c": 18.443}, "sites": [["Sc", "6c", 0, 0, 0.2607], ["Sc", "18h", 0.1572, 0.8428, 0.069], ["O", "3a", 0, 0, 0], ["Se", "3b", 0, 0, 0.5], ["Se", "9d", 0.5, 0, 0.5], ["S", "9e", 0.5, 0, 0]], "relaxed_in": "r²SCAN", "starting_structure": "a calculated one from the Alexandria database"}, "ground_state": {"method": "r²SCAN", "program": "dft", "energy_above_hull_meV_per_atom": 121, "magnetic_order": "none"}, "notes_on_the_results": {"notes": ["The plasma frequency is 2.67 eV in the ab plane and 1.39 along c, with a root mean square of 2.33. On their own k-mesh, these sums have 0.35 states per eV and atom at the Fermi level.", "The resistivity times λ is 24.5 × 10⁻¹⁶ Ω m² in the ab plane and 77.7 along c, with a harmonic mean of 31.7."]}, "run_times": {"this_property": ["r²SCAN single point with band energies, 9 runs (16 atoms, 196 k-points): from 22 s (bands at 85 k-points) to 2.1 min (bands at 1,469 k-points) on 16 vCPUs, summing to 7.6 min.", "BoltzTraP2, band interpolation and Boltzmann transport, 5 runs (16 atoms, 7 bands): from 3 s (40 irreducible k-points) to 16 s (1,469 irreducible k-points) on 4 vCPUs (AMD EPYC), summing to 29 s.", "Together these used 2.1 vCPU-hours."]}}